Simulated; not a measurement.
{"formula": "TaNi2TeSe", "space_group": "Pnma", "property": "band gap", "method": {"name": "HSE06, without phonons or spin–orbit coupling", "program": "dft", "known_error": "In our tests HSE06 closed several narrow gaps, of up to 0.3 eV, and an optical one of 0.75 eV. A zero can also be false where the real crystal has a lower symmetry."}, "notes": ["The calculation keeps the crystal's symmetry, so it could miss a gap that needs orbitals or charges to order, or atoms to pair."], "structure": {"cell": {"a": 6.399, "b": 3.502, "c": 16.482}, "sites": [["Ni", "4c", 0.1005, 0.25, 0.1809], ["Ni", "4c", 0.2126, 0.25, 0.3198], ["Ta", "4c", 0.0937, 0.25, 0.7221], ["Te", "4c", 0.0935, 0.25, 0.9011], ["Se", "4c", 0.4066, 0.25, 0.1012]], "relaxed_in": "r²SCAN+rVV10", "starting_structure": "a calculated one from the Materials Project"}, "values": {"band_gap_eV": 0.0, "band_gap_with_spin_orbit_eV": null}, "ground_state": {"method": "r²SCAN+rVV10", "program": "dft", "energy_above_hull_meV_per_atom": 0, "band_gap_eV": 0.0, "band_gap_with_spin_orbit_eV": 0.0, "magnetic_order": "none"}, "notes_on_the_results": {"notes": ["HSE06 with spin–orbit coupling wasn't run, since so plain a metal would have no gap with it either."]}, "run_times": {"this_property": ["HSE06 single point with band energies (20 atoms, 64 k-points, bands at 1 k-point): 5.8 min on 32 vCPUs (AMD EPYC).", "HSE06 single point (20 atoms, 64 k-points): 4.3 min on 32 vCPUs (AMD EPYC).", "Together these used 5.4 vCPU-hours."]}}